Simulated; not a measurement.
{"formula": "MgAl2O4", "space_group": "Fd-3m", "property": "relaxed structure and ground state", "method": {"name": "r²SCAN", "program": "VASP 6.6.1", "in_general": "The crystal is relaxed with density functional theory in VASP, a plane-wave PAW code, using r²SCAN, a meta-GGA functional, with spin. DFT starts from a learned potential's guess (PET-MAD or PET-OMat) where that lies near the starting structure, and from the starting structure too where the guess goes far. A few collinear magnetic orders are tried wherever a moment survives, and the relaxation keeps the starting symmetry unless such an order lowers it. All this is at 0 K, for perfectly ordered crystals, without zero-point energy, spin–orbit coupling, a Hubbard U or long-range dispersion forces. VASP gives the energies, forces and stresses, and our own optimiser moves the atoms and the cell, with the stress corrected for the finite cutoff."}, "structure": {"origin_choice": 2, "cell": {"a": 8.077}, "sites": [["Mg", "8a", 0.125, 0.125, 0.125], ["Al", "16d", 0.5, 0.5, 0.5], ["O", "32e", 0.2636, 0.2636, 0.2636]], "relaxed_in": "r²SCAN", "starting_structure": "a measured one from the Crystallography Open Database", "before_relaxation": {"space_group": "Fd-3m", "origin_choice": 2, "cell": {"a": 8.09}, "sites": [["Mg", "8a", 0.125, 0.125, 0.125], ["Al", "16d", 0.5, 0.5, 0.5], ["O", "32e", 0.2633, 0.2633, 0.2633]]}}, "values": {"volume_Å3_per_atom": 9.41, "density_g_per_cm3": 3.59, "formation_energy_eV_per_atom": -3.274, "cohesive_energy_eV_per_atom": 6.15, "band_gap_eV": 6.22, "least_direct_gap_eV": 6.24, "magnetic_order": "none"}, "measured": ["Measured at an unlisted temperature: a = 8.090 Å (Finger et al., Physics and Chemistry of Minerals, 1986; COD 9005807). The relaxed volume is 0.5% smaller. In the measured cell, the relaxed fractional coordinates put every atom within 0.01 Å of its measured place."], "notes_on_the_results": {"notes": ["Relaxed MgAl₂O₄: space group Fd-3m, 14 atoms in the primitive cell, 9.41 Å³ per atom, 3.59 g/cm³", "Neighbours: Mg has 4 O at 1.94 Å [MgO₄ tetrahedron]. Al has 6 O at 1.92 Å [AlO₆ octahedron, angles 83 to 97°]. O has 3 Al at 1.92 Å and 1 Mg at 1.94 Å. The shortest Al–Al distance is 2.86 Å, Mg–Al 3.35 Å and Mg–Mg 3.50 Å.", "Formation energy: −3.274 eV per atom, from hcp Mg (space group P6_3/mmc), fcc Al (space group Fm-3m) and O₂ molecules.", "Cohesive energy: 6.15 eV per atom, from free atoms. The elements' own are Mg 1.71, Al 3.60, O 2.81.", "Magnetism: no moments survive from a start with parallel spins.", "Band gap (r²SCAN): 6.22 eV, indirect, from a point near k = (0.22, 0.22, 0) to Γ. At their nearest, the two edges' k-points lie 0.24 Å⁻¹ apart. The least direct gap is 6.24 eV, at Γ. Here k is in the reciprocal axes of the conventional cell."]}, "run_times": {"this_calculation": ["VASP, r²SCAN single point, 2 runs (14 atoms): 93 s (4×4×4 k-mesh, spin-polarised, light settings) and 1.7 min (6×6×6 k-mesh) on 4 vCPUs (AMD EPYC).", "The learned potential PET-OMat, finite-difference Hessian to precondition DFT's relaxation (14 atoms): 13 s on 4 vCPUs (AMD EPYC).", "VASP, r²SCAN relaxation (14 atoms, 4×4×4 k-mesh, 2 steps): 2.6 min on 4 vCPUs (AMD EPYC).", "VASP, r²SCAN single point with band energies (14 atoms, 4×4×4 k-mesh, bands at 44 k-points): 3.0 min on 4 vCPUs (AMD EPYC).", "Together these used 36 vCPU-minutes."]}}